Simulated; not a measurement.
{"material": "amorphous HfSiO₄", "defect": "interstitial Al", "method": "These results are calculated by density functional theory, in the hybrid HSE06 unless a key names another functional. The film is modelled by 6 periodic cells, with no surface, which were chosen from 8 for a low energy, a wide gap and few dangling bonds. First the learned potential PET-MAD-S 1.6 quenched them from the melt at about 70 K/ps, with springs to keep hot anions from pairing. r²SCAN then aged each by keeping whichever of over 100 local disturbances lowered it, and r²SCAN+rVV10 relaxed it to zero stress. Plain r²SCAN then relaxed its atoms once more. Each site is a random hollow of a cell. The film only relaxes about the defect, and isn't melted or annealed with it, so an impurity that was there during growth may be bonded otherwise. The search can move the defect by a bond or more, and to another place at each charge. Our plane-wave PAW DFT code relaxed each charge at fixed volume and spin, first in r²SCAN (500 eV) from distorted starts and from the neighbouring charges' structures, and then in HSE06 (450 eV) from the best of those, at Γ. Spin–orbit coupling and zero-point motion are left out. Charged cells have Kumagai and Oba's correction, and vertical levels that of Gake et al., both in our own code, with the film's dielectric constants from perturbation theory in r²SCAN, at Γ in one to three of its cells.", "known_error": "In our tests, mostly on vacancies, H and main-group guests in oxides and nitrides, a site's thermodynamic level in HSE06 moved by 0.05 eV in VASP at the same structures (root mean square), by 0.2 in a cell four times as large, and by 0.2 with 60% more starts, which moved a mean of six sites by 0.1. Most hardly moved, and a few by 1 eV or more. Those starts moved HSE06's vertical levels by 0.4 eV, and formation energies in both HSE06 and r²SCAN by 0.2, apart from two sites in Si₃N₄. Where we compared them, HSE06's gaps of such cells lay from about 1.5 eV under measured ones (SiO₂ and AlN) to about 1 over (Nb₂O₅), so whether a level near an edge is in a real film's gap isn't settled.", "check_against_measurements": "In HSE06, eleven vertical levels in amorphous oxides were 0.9 eV from measured absorption, photoemission and detrapping energies (root mean square), which misses our bar of 0.6, though an absorption also has the attraction that these leave out. The error in a change was 1.2 eV, against 2.1 for predicting none. HSE06's thermodynamic levels in two silicate glasses failed against redox potentials in melts: under 80% of pairs were in order, and changes were worse than predicting none. A melt compensates each charge and these cells don't, and the errors follow the defect's charge, by about 1 eV for each unit.", "definitions": "A level is the Fermi level at which two relaxed charges are equal in energy, whatever barrier lies between them. A vertical level keeps the atoms of its first charge, and has no attraction between electron and hole. Each method's edges are its own highest filled and lowest empty levels of the same cell with nothing added. They can be tail states, and they and the film's own traps can lie on the miscoordinated atoms that a fast quench leaves. U is the level at which a charge gains an electron less that at which it loses one. It is given only at sites where every carrier is on or beside the defect, and the spin on the Al changes in both steps with no bond between anions made or broken, so its mean needn't be the difference of the mean levels. A carrier counts as spread if under about half of it lies in a sphere of 15 atoms' volume. So small a cell can't hold a shallow, hydrogen-like state. A state with no unpaired electron is spin-restricted. Each method has its own state of each charge, which is the lowest that it found, except that one with a spread carrier has to be 0.7 eV lower to count, and one with a carrier trapped elsewhere 0.5 eV. Charges that weren't tried can be lower, as the film itself can trap further carriers. A bond is any contact within 0.45 Å of the covalent radii's sum that no third atom bridges at over 80°. Formation energies have the Fermi level at the method's own valence edge, and exchange atoms with fcc Al. They leave out what the glass itself gained, where undoing the defect shows a gain. If the Al held all the change, its formal valence would be the charge. An atom's spin or share is that in its Voronoi cell.", "charges_tried": ["+3", "+2", "+1"], "site": "5 of 6", "place_angstrom": [1.92, 2.35, 2.79], "the_host_cells_atoms_by_number_of_bonds_in_r2scan": {"Hf": {"5": 5, "6": 9, "7": 4}, "O": {"2": 40, "3": 29, "4": 3}, "Si": {"4": 18}}, "structure_before_relaxing_made_from_the_r2scan_host": {"lattice_angstrom": [[11.917, 0.089, -0.048], [0.1, 10.959, -0.023], [-0.044, -0.022, 11.707]], "positions_angstrom": {"Hf1": [8.77, 1.28, 11.3], "Hf2": [3.52, 7.93, 1.06], "Hf3": [5.63, 10.28, 0.23], "Hf4": [7.26, 10.35, 9.0], "Hf5": [11.68, 1.98, 4.82], "Hf6": [3.83, 9.63, 4.35], "Hf7": [6.43, 8.06, 6.2], "Hf8": [4.87, 8.41, 9.19], "Hf9": [7.52, 6.52, 8.94], "Hf10": [10.15, 3.34, 2.2], "Hf11": [7.11, 8.44, 2.9], "Hf12": [7.24, 3.29, 9.19], "Hf13": [11.33, 5.19, 5.19], "Hf14": [0.29, 3.2, 10.49], "Hf15": [1.76, 10.79, 9.39], "Hf16": [8.92, 8.49, 11.28], "Hf17": [0.06, 0.48, 0.44], "Hf18": [10.35, 4.05, 7.98], "O19": [3.36, 3.97, 8.41], "O20": [3.06, 6.53, 9.05], "O21": [10.43, 0.71, 10.25], "O22": [10.52, 1.32, 3.08], "O23": [12.01, 10.23, 8.63], "O24": [5.75, 6.94, 8.07], "O25": [9.33, 9.65, 9.22], "O26": [10.73, 4.71, 10.14], "O27": [1.11, 6.04, 4.98], "O28": [8.04, 8.33, 4.79], "O29": [8.25, 10.84, 2.82], "O30": [1.53, 7.56, 7.08], "O31": [10.36, 8.79, 5.96], "O32": [9.82, 6.41, 4.9], "O33": [5.85, 2.89, 10.71], "O34": [8.52, 4.91, 8.46], "O35": [10.9, 3.3, 6.06], "O36": [6.68, 6.6, 2.67], "O37": [0.69, 7.6, 9.62], "O38": [2.1, 0.93, 7.92], "O39": [6.04, 6.36, 5.38], "O40": [10.88, 8.17, 11.49], "O41": [10.05, 0.55, 7.5], "O42": [5.52, 9.01, 1.8], "O43": [1.62, 1.9, 5.44], "O44": [7.21, 8.32, 9.88], "O45": [6.12, 0.85, 1.35], "O46": [4.07, 4.96, 10.86], "O47": [11.17, 2.48, 0.46], "O48": [8.79, 6.39, 10.75], "O49": [5.72, 9.12, 4.58], "O50": [7.51, 0.25, 7.24], "O51": [1.34, 0.48, 1.91], "O52": [11.59, 3.72, 3.56], "O53": [8.39, 8.41, 1.4], "O54": [8.7, 1.75, 5.4], "O55": [8.72, 2.66, 7.79], "O56": [5.89, 9.38, 7.68], "O57": [8.45, 2.06, 1.49], "O58": [3.17, 10.62, 5.87], "O59": [5.26, 4.59, 3.55], "O60": [1.71, 7.49, 0.34], "O61": [3.64, 10.64, 0.53], "O62": [10.53, 9.63, 3.43], "O63": [11.61, 11.06, 5.31], "O64": [3.98, 2.03, 6.62], "O65": [7.8, 10.4, 11.31], "O66": [11.17, 5.58, 7.12], "O67": [5.84, 3.29, 7.88], "O68": [8.3, 7.44, 7.07], "O69": [1.64, 4.57, 10.28], "O70": [4.63, 8.21, 11.17], "O71": [11.74, 2.81, 8.69], "O72": [3.7, 0.37, 3.22], "O73": [0.91, 9.76, 11.18], "O74": [3.19, 7.84, 5.03], "O75": [5.96, 4.7, 0.99], "O76": [5.39, 10.35, 9.91], "O77": [4.39, 4.5, 6.05], "O78": [10.21, 10.81, 1.0], "O79": [7.63, 1.3, 9.68], "O80": [8.87, 3.71, 3.67], "O81": [2.84, 9.01, 8.9], "O82": [6.82, 2.05, 3.62], "O83": [2.78, 9.19, 2.49], "O84": [6.51, 5.19, 10.09], "O85": [8.66, 3.46, 10.85], "O86": [9.91, 4.9, 1.0], "O87": [6.94, 3.88, 5.46], "O88": [0.75, 8.63, 4.77], "O89": [1.23, 1.33, 10.74], "O90": [4.13, 6.35, 1.94], "Si91": [8.7, 1.27, 6.96], "Si92": [7.29, 1.24, 2.34], "Si93": [7.84, 2.89, 4.58], "Si94": [0.51, 8.15, 11.15], "Si95": [2.66, 1.13, 6.41], "Si96": [5.55, 4.38, 11.16], "Si97": [5.65, 4.84, 5.11], "Si98": [10.5, 10.73, 8.84], "Si99": [9.23, 7.66, 5.71], "Si100": [9.9, 10.86, 2.62], "Si101": [9.46, 4.92, 11.15], "Si102": [11.31, 9.56, 4.89], "Si103": [1.93, 7.63, 8.61], "Si104": [4.38, 3.44, 7.26], "Si105": [5.5, 5.56, 2.29], "Si106": [2.92, 10.8, 1.99], "Si107": [3.04, 4.97, 9.63], "Si108": [1.69, 7.47, 5.45], "Al109": [1.92, 2.35, 2.79]}}, "gap_in_hse06_ev": 5.92, "gap_in_r2scan_ev": 4.71, "levels": [{"charges": "+3/+2", "above_valence_edge_in_hse06_ev": 3.37, "below_conduction_edge_in_hse06_ev": 2.55, "above_valence_edge_in_r2scan_ev": 2.5}, {"charges": "+2/+1", "above_valence_edge_in_hse06_ev": 3.06, "below_conduction_edge_in_hse06_ev": 2.86, "above_valence_edge_in_r2scan_ev": 2.4}, {"charges": "+3/+1", "above_valence_edge_in_hse06_ev": 3.22, "below_conduction_edge_in_hse06_ev": 2.7, "above_valence_edge_in_r2scan_ev": 2.45}], "vertical_levels": [{"from_charge": "+2", "to_charge": "+3", "above_valence_edge_in_hse06_ev": 0.33, "below_conduction_edge_in_hse06_ev": 5.59}, {"from_charge": "+2", "to_charge": "+1", "above_valence_edge_in_hse06_ev": 4.85, "below_conduction_edge_in_hse06_ev": 1.07}, {"from_charge": "+1", "to_charge": "+2", "above_valence_edge_in_hse06_ev": 0.83, "below_conduction_edge_in_hse06_ev": 5.09}], "u_by_charge_in_hse06_ev": {"+2": -0.31}, "states_in_hse06": [{"charge": "+3", "unpaired_electrons": 0, "lowest_of_the_charges_tried_at_fermi_levels": "below 3.22 eV", "formation_energy_in_r2scan_ev": -6.93, "correction_included_in_hse06_ev": 1.87, "bonds_of_the_added_Al": "O at 1.75, O at 1.78, O at 1.79, O at 1.97 Å", "unpaired_electrons_tried_in_either_method": [0], "starts": {"HSE06": 1, "r²SCAN": 11}, "largest_force_ev_per_angstrom": 0.038, "relaxed_positions_of_atoms_that_moved_over_0.15_angstrom": {"Hf2": [3.58, 8.07, 1.14], "Hf3": [5.69, 10.43, 0.23], "Hf5": [11.18, 1.88, 4.89], "Hf6": [3.64, 9.26, 4.49], "Hf10": [10.31, 3.19, 2.04], "Hf13": [11.06, 5.28, 5.31], "Hf15": [1.73, 10.77, 9.22], "Hf17": [0.04, 0.4, 0.28], "O19": [3.5, 4.03, 8.35], "O22": [10.41, 1.19, 3.1], "O23": [11.97, 10.07, 8.66], "O27": [0.9, 5.99, 5.02], "O28": [7.99, 8.53, 4.85], "O30": [1.36, 7.42, 7.21], "O32": [9.56, 6.45, 4.85], "O37": [0.82, 7.49, 9.8], "O38": [1.83, 0.84, 7.63], "O39": [6.21, 6.4, 5.37], "O43": [1.43, 1.75, 5.05], "O45": [6.17, 0.96, 1.43], "O49": [5.55, 9.03, 4.57], "O51": [1.25, 0.66, 1.92], "O52": [12.09, 3.07, 3.21], "O54": [8.96, 1.72, 5.47], "O58": [3.16, 10.73, 5.59], "O59": [5.44, 4.63, 3.54], "O60": [1.71, 7.64, 0.62], "O61": [3.71, 10.92, 0.53], "O64": [3.66, 2.2, 6.43], "O66": [10.86, 5.73, 7.14], "O67": [5.81, 2.92, 7.81], "O69": [1.65, 4.58, 10.11], "O72": [3.28, 1.44, 2.92], "O74": [3.12, 7.56, 5.27], "O77": [4.68, 4.47, 6.03], "O80": [9.49, 3.61, 3.9], "O82": [7.17, 2.17, 3.64], "O83": [3.01, 9.64, 2.6], "O87": [7.27, 4.0, 5.41], "O90": [4.2, 6.51, 2.07], "Si93": [8.17, 2.95, 4.63], "Si95": [2.49, 1.15, 6.21], "Si97": [5.89, 4.87, 5.08], "Si100": [9.9, 10.71, 2.57], "Si106": [2.98, 11.18, 1.93], "Si108": [1.56, 7.32, 5.6], "Al109": [1.66, 2.01, 3.3]}}, {"charge": "+2", "unpaired_electrons": 1, "carriers": "on or beside the defect", "formation_energy_in_r2scan_ev": -4.43, "correction_included_in_hse06_ev": 1.05, "bonds_of_the_added_Al": "O at 1.82, O at 1.89, O at 2.02 Å", "atoms_with_most_spin": [{"atom": "Al109", "spin": 0.74}], "unpaired_electrons_tried_in_either_method": [1], "starts": {"HSE06": 1, "r²SCAN": 15}, "largest_force_ev_per_angstrom": 0.027, "relaxed_positions_of_atoms_that_moved_over_0.15_angstrom": {"Hf5": [11.5, 1.96, 4.79], "Hf6": [3.71, 9.49, 4.5], "O38": [2.11, 1.07, 8.0], "O43": [1.64, 1.79, 5.27], "O58": [3.08, 10.55, 6.01], "O60": [1.7, 7.58, 0.51], "O61": [3.71, 10.88, 0.69], "O64": [3.8, 2.1, 6.21], "O67": [5.76, 2.96, 7.81], "O69": [1.61, 4.54, 10.11], "O70": [4.52, 8.31, 11.2], "O72": [3.5, 0.66, 3.46], "O74": [3.15, 7.74, 5.15], "O77": [4.51, 4.46, 5.96], "O83": [2.9, 9.37, 2.6], "Si95": [2.53, 1.04, 6.49], "Si106": [2.92, 10.96, 2.08], "Al109": [3.19, 2.26, 4.29]}}, {"charge": "+1", "unpaired_electrons": 0, "carriers": "on or beside the defect", "lowest_of_the_charges_tried_at_fermi_levels": "above 3.22 eV", "formation_energy_in_r2scan_ev": -2.03, "correction_included_in_hse06_ev": 0.31, "bonds_of_the_added_Al": "O at 1.86 Å", "other_minima": [{"uncorrected_energy_over_this_in_hse06_ev": 0.06, "unpaired_electrons": 0}], "unpaired_electrons_tried_in_either_method": [0, 2], "starts": {"HSE06": 2, "r²SCAN": 29}, "largest_force_ev_per_angstrom": 0.023, "relaxed_positions_of_atoms_that_moved_over_0.15_angstrom": {"Hf3": [5.91, 9.92, 0.34], "Hf6": [3.89, 9.52, 4.2], "Hf11": [6.99, 8.45, 3.03], "O38": [2.08, 0.78, 7.76], "O42": [5.22, 8.98, 2.18], "O43": [1.66, 1.85, 5.27], "O45": [6.13, 0.57, 1.46], "O47": [11.04, 2.41, 0.38], "O51": [1.37, 0.52, 1.71], "O53": [7.66, 8.69, 1.11], "O58": [3.3, 10.68, 5.63], "O61": [3.69, 10.28, 0.5], "O65": [7.89, 10.52, 11.21], "O70": [4.8, 8.07, 11.29], "O72": [3.62, 0.48, 3.03], "O76": [5.44, 10.29, 10.07], "O83": [2.62, 9.21, 2.52], "Si106": [2.87, 10.69, 1.82], "Al109": [3.45, 2.33, 3.12]}}]}